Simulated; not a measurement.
{"what": "The passage of one Ta atom through monolayer 1H-WS₂ with two neighbouring empty S columns.", "series": ["Metals through monolayer 1H-WS₂ with two neighbouring empty S columns (the metal changes)", "Ta through openings in monolayer 1H-WS₂ (the opening changes)"], "method": "Plane-wave PAW DFT in our DFT code, with a smooth cutoff about 330 eV, Gaussian smearing of 0.01 eV, a dipole correction and a search for lower electronic states at each minimum and top. Structures, and every value that names no other method, are from r²SCAN+rVV10 on Γ alone, at its own lattice constant. The values of HSE06+rVV10, rev-vdW-DF2, RPBE are single points at those structures, and not their own minima or saddles. HSE06's rVV10 has our DFT code's own fitted damping. RPBE has no dispersion. Each value under energies includes the change that r²SCAN+rVV10 gave on a Γ-centred 3×3 k-mesh. The periodic cell is neutral, with one guest, and the sheet free-standing, with no substrate, metal film or field. Energies are static, with no zero-point or thermal terms, and with collinear spin and no spin–orbit coupling.", "search": "The learned potential PET-MAD-S 1.6 proposed the structures: it dropped the atom on up to ten spots of each face (or of one, where they're alike) and put it at 16 random places in the sheet, all within 3.0 Å of the defect's middle, and relaxed 14 ways through, of which 3 had their minima relaxed in DFT. The minima and tops given here were then relaxed in r²SCAN+rVV10, with every atom free and the cell fixed, the tops by a climbing elastic band. The atom was also dropped into the widest channel in r²SCAN+rVV10 itself. The path is the lowest over all those hops, which may be joined through copies by symmetry. Hops that looked far lower than the highest weren't climbed. No path was tried on which the atom stays behind in place of one of the sheet's, so a lower route may exist. The landings and the path were chosen on the coarser k-mesh. In choosing the deepest minimum, one more within 0.15 eV of the lowest was also compared on the finer one.", "lab_check": "The barriers are unchecked, as we found no measured one for a metal's passage through a known opening. Against related measurements, mostly on supported sheets or bulk crystals, r²SCAN+rVV10 missed two of our marks. Taking a top under the free atom's energy plus 0.3 eV as passable, it gave 4 of 5 reported outcomes (3 of them inferred with DFT's help), but not the only one that was blocked, Au at bilayer silica. For K on graphene it gave a binding 46% (0.46 eV) stronger, and a height just over 7% lower, than those on graphite, against marks of 25% and 7%. It met our marks on 6 bond lengths in graphene's holes (1.2% off on average; 4 are EXAFS fits of N-doped carbon powders) and on adatoms' sites and magnetism (5 of 6 right, but not Co's site).", "known_errors": "The search can miss a lower path or minimum. A second one, with other random starts and twice the effort, moved 5 of 58 random cases' barriers by over 0.1 eV: one down by 0.4 eV (53%), and four up by 8 to 14%. Another learned potential led DFT to a barrier over 0.1 eV lower in 2 of 27 (by 4 to 5%), and to such a deeper minimum in 1 of 28 (by 7% of its binding). Cells about twice as large moved 10 barriers by 0.05 eV on average (1.5% of their mean, but 45% of the smallest), and their binding energies by up to 7%, though the cases that depend most on the k-mesh weren't among them. In 4 cases VASP, on the same structures, differed by up to 0.02 eV in the barrier (at most 8%) and up to 0.13 eV in the binding energy (29% of that one).", "definitions": "A minimum counts if the guest has pulled none of the sheet's atoms from its place and lies within 3.8 Å of the defect's axis, or else only where no other was found. A landing is the lowest such one that an atom dropped from that side relaxed into, which can lie within the sheet, or at which the proposed paths stopped at over 2.1 Å from the middle on that side, if the way from there has the same top. A barrier is the path's top over that landing, so it leaves out the energy to get away again afterwards. The binding energy is the free atom's and the empty sheet's, less that of the deepest minimum that counts, which needn't lie on the path. A height is over the sheet's middle plane, as that lies about the atom. The solid metal is bcc Ta.", "empty_sheet": {"cell": "W27S50", "unstrained_lattice_constant_A": 3.17, "faces_are_alike": true, "widest_straight_channel_radius_to_the_nuclei_A": 1.65, "cell_moment_muB": {"r²SCAN+rVV10": 0.0, "HSE06+rVV10": 0.0, "rev-vdW-DF2": 0.0, "RPBE": 0.0}, "highest_filled_and_lowest_empty_level_from_the_upper_vacuum_eV": {"r²SCAN+rVV10": [-5.85, -5.03], "HSE06+rVV10": [-6.12, -4.89]}, "about": "This is the lowest form that was found from starts near the plain cut. One whose atoms have hopped to other sites could be lower.", "largest_move_as_the_opening_relaxed_A": 0.28}, "free_atom_moment_muB": {"r²SCAN+rVV10": 3.0, "HSE06+rVV10": 3.0, "rev-vdW-DF2": 3.0, "RPBE": 3.0}, "outcome": "In r²SCAN+rVV10 the opening holds the atom 4.5 eV more tightly than the perfect sheet does, so getting away costs more than passing.", "energies": {"barrier_from_above_eV": {"r²SCAN+rVV10": 2.6, "HSE06+rVV10": 2.65, "rev-vdW-DF2": 2.58, "RPBE": 2.71}, "binding_energy_eV": {"r²SCAN+rVV10": 6.89, "HSE06+rVV10": 7.09, "rev-vdW-DF2": 6.79, "RPBE": 5.78}, "top_over_the_free_atom_eV": {"r²SCAN+rVV10": -4.3, "HSE06+rVV10": -4.44, "rev-vdW-DF2": -4.21, "RPBE": -3.06}, "deepest_minimum_over_the_solid_metal_eV": {"r²SCAN+rVV10": 1.41}, "top_over_the_solid_metal_eV": {"r²SCAN+rVV10": 4.01}, "deepest_minimum_over_an_adatom_on_the_perfect_sheet_eV": {"r²SCAN+rVV10": -4.54, "HSE06+rVV10": -4.93, "rev-vdW-DF2": -4.55, "RPBE": -4.23}, "top_over_an_adatom_on_the_perfect_sheet_eV": {"r²SCAN+rVV10": -1.94, "HSE06+rVV10": -2.28, "rev-vdW-DF2": -1.97, "RPBE": -1.52}}, "agreement": {"barrier_from_above": "The 4 functionals span 0.13 eV (5% of r²SCAN+rVV10's value), and agree on the sign.", "binding_energy": "The 4 functionals span 1.31 eV (19% of r²SCAN+rVV10's value), and agree on the sign.", "top_over_the_free_atom": "The 4 functionals span 1.38 eV (32% of r²SCAN+rVV10's value), and agree on the sign."}, "rates": {"about": "log₁₀ of the passages a second of an atom at the upper landing, by Arrhenius's law with an assumed, and not calculated, attempt frequency of 10¹³ per second. It leaves out getting away on the far side, and the atom's leaving by easier ways.", "at_100_C": {"r²SCAN+rVV10": -22.1, "HSE06+rVV10": -22.8, "rev-vdW-DF2": -21.8, "RPBE": -23.6, "spread_in_decades": 1.8}, "at_400_C": {"r²SCAN+rVV10": -6.5, "HSE06+rVV10": -6.8, "rev-vdW-DF2": -6.3, "RPBE": -7.3, "spread_in_decades": 1.0}}, "landing_from_above": {"height_A": 1.68, "nearest_neighbours_A": {"W": [2.54, 2.56, 2.63], "S": [2.56, 2.84]}, "guest_hirshfeld_moment_muB": 0.03, "guest_bader_charge_e": 0.86, "largest_move_of_a_sheet_atom_A": 0.42, "cell_moment_muB": {"r²SCAN+rVV10": 1.0, "HSE06+rVV10": 1.0, "rev-vdW-DF2": 1.0, "RPBE": 1.0}, "highest_filled_and_lowest_empty_level_from_the_upper_vacuum_eV": {"r²SCAN+rVV10": [-4.93, -4.53], "HSE06+rVV10": [-5.18, -4.38]}}, "top_of_the_path": {"height_A": 0.47, "nearest_neighbours_A": {"W": [2.46, 2.47, 2.66, 2.94, 3.49], "S": [2.48, 2.65, 2.94]}, "guest_hirshfeld_moment_muB": 0.31, "guest_bader_charge_e": 0.85, "sheet_bonds_opened": ["W–W from 2.84 to 4.25 Å", "S–W from 2.31 to 2.82 Å"], "sheet_bonds_made": ["S–W from 3.93 to 2.57 Å"], "largest_move_of_a_sheet_atom_A": 1.77, "cell_moment_muB": {"r²SCAN+rVV10": 1.0, "HSE06+rVV10": 1.0, "rev-vdW-DF2": 1.0, "RPBE": 1.0}, "highest_filled_and_lowest_empty_level_from_the_upper_vacuum_eV": {"r²SCAN+rVV10": [-5.24, -4.77], "HSE06+rVV10": [-5.48, -4.64]}, "energy_of_bending_the_sheet_alone_eV": 4.5}, "path": {"about": "From above to below, in r²SCAN+rVV10, without the finer mesh. Energies count from the landing from above, and the images' include the smearing's entropy.", "steps": [{"minimum_eV": 0.0, "height_A": 1.68, "nearest_neighbours_A": {"W": [2.54, 2.56, 2.63], "S": [2.56, 2.84]}}, {"hop": "climbed", "top_eV": 2.58, "images_height_A": [1.68, 1.69, 1.39, 0.81, 0.47, 0.16, 0.01, -0.22], "images_eV": [0.0, 0.35, 1.96, 2.32, 2.58, 1.78, 0.64, 0.28], "images_cell_moment_muB": [1.0, 1.0, 1.0, 1.0, 1.0, 1.0, 1.0, 1.0]}, {"minimum_eV": 0.28, "height_A": -0.22, "nearest_neighbours_A": {"S": [2.4, 2.51], "W": [2.49, 2.77, 2.83, 3.04, 3.09, 3.38]}}, {"hop": "not climbed, as it looked far lower than the highest"}, {"minimum_eV": 0.47, "height_A": -0.93, "nearest_neighbours_A": {"S": [2.4, 2.4], "W": [2.47, 2.77, 2.94, 3.06, 3.31]}}, {"hop": "not climbed, as it looked far lower than the highest"}, {"minimum_eV": 0.09, "height_A": -1.84, "nearest_neighbours_A": {"W": [2.31, 2.93, 2.93, 3.36, 3.37], "S": [2.42, 2.54]}}, {"hop": "not climbed, as it looked far lower than the highest"}, {"minimum_eV": 0.0, "height_A": -1.68, "nearest_neighbours_A": {"W": [2.54, 2.56, 2.63], "S": [2.56, 2.84]}}], "crosses_this_far_from_the_axis_A": 0.9, "higher_paths_tops_eV": [2.76, 2.78]}, "structures": {"about": "Cartesian positions in Å, from r²SCAN+rVV10, of the guest and of 24 of the sheet's atoms about its way.", "cell": [[14.265, 8.236, 0.0], [-14.265, 8.236, 0.0], [0.0, 0.0, 17.0]], "empty": ["W 3.91 -3.17 0.00", "W 2.15 -0.56 0.00", "S 3.81 -1.35 1.55", "S 3.81 -1.35 -1.55", "S -3.83 1.38 1.56", "S -3.83 1.38 -1.56", "W -0.69 -0.40 0.00", "W -2.21 2.18 0.00", "W 0.59 2.14 0.00", "S 2.17 1.25 1.56", "S 2.17 1.25 -1.56", "S 0.74 3.97 1.55", "S 0.74 3.97 -1.55", "W 3.87 2.24 0.00", "W -2.27 -3.11 0.00", "S -0.72 -4.00 1.56", "S -0.72 -4.00 -1.56", "W 0.79 -3.00 0.00", "S 2.30 -4.03 1.55", "S 2.30 -4.03 -1.55", "S -3.90 -4.06 -1.55", "W -3.83 -0.41 0.00", "S -2.14 -1.23 1.59", "S -2.14 -1.23 -1.59"], "landing_from_above": ["Ta 0.35 -1.32 1.65", "W 3.96 -3.21 -0.02", "W 2.26 -0.56 0.00", "S 3.88 -1.38 1.56", "S 3.89 -1.40 -1.58", "S -3.89 1.39 1.54", "S -3.90 1.41 -1.60", "W -0.91 -0.08 -0.17", "W -2.30 2.21 -0.02", "W 0.64 2.14 0.02", "S 2.17 1.24 1.61", "S 2.20 1.27 -1.54", "S 0.74 3.99 1.58", "S 0.74 3.98 -1.53", "W 3.88 2.23 0.02", "W -2.28 -3.08 0.00", "S -0.71 -3.95 1.61", "S -0.75 -4.03 -1.57", "W 0.87 -3.16 -0.05", "S 2.37 -4.10 1.53", "S 2.44 -4.10 -1.63", "S -3.90 -4.07 -1.53", "W -3.91 -0.41 -0.05", "S -2.20 -1.16 1.56", "S -2.28 -1.28 -1.67"], "top_of_the_path": ["Ta -0.12 -1.27 0.69", "W 4.00 -3.26 -0.06", "W 2.37 -0.66 0.01", "S 3.96 -1.45 1.54", "S 3.92 -1.43 -1.63", "S -3.88 1.48 1.65", "S -3.93 1.34 -1.57", "W -1.49 0.74 1.09", "W -2.50 2.56 -0.10", "W 0.57 2.10 0.11", "S 2.26 1.19 1.56", "S 2.14 1.18 -1.50", "S 0.70 3.97 1.56", "S 0.69 3.90 -1.53", "W 3.88 2.19 -0.03", "W -2.31 -3.15 0.12", "S -0.62 -4.02 1.60", "S -0.73 -4.02 -1.55", "W 1.02 -3.32 -0.06", "S 2.49 -4.21 1.54", "S 2.48 -4.19 -1.69", "S -3.86 -4.02 -1.52", "W -3.94 -0.43 0.16", "S -2.46 -1.42 1.93", "S -1.88 -1.06 -1.05"]}, "run_times": ["relaxation with r²SCAN+rVV10 in our DFT code (3 atoms): 5 s on 8 vCPUs (AMD EPYC).", "starting structures, relaxed by the learned potential PET-MAD-S 1.6 (77 atoms): 58 s on 4 vCPUs (AMD EPYC).", "r²SCAN+rVV10 relaxations in our DFT code, with searches for lower electronic states, 28 runs (77 to 78 atoms): 67 to 912 s each on 16 vCPUs (AMD EPYC, Intel Xeon).", "a search for resting places and paths, by the learned potential PET-MAD-S 1.6 (78 atoms): 1,372 s on 8 vCPUs (AMD EPYC).", "r²SCAN+rVV10 climbing elastic band in our DFT code, with a search for lower electronic states at its top, 4 runs (78 atoms): 1,532 to 2,850 s each on 16 vCPUs (Intel Xeon).", "single points in our DFT code, with searches for lower electronic states, by r²SCAN+rVV10, rev-vdW-DF2, RPBE, 5 runs (1 to 78 atoms): 50 to 655 s each on 16 vCPUs (AMD EPYC, Intel Xeon, Intel Xeon 6975P-C).", "HSE06+rVV10 single point in our DFT code, started from r²SCAN+rVV10's, with searches for lower electronic states, 2 runs (78 atoms): 30 to 34 s each on one H100.", "single points in our DFT code, with searches for lower electronic states, by r²SCAN+rVV10 (77 atoms): 172 s on 16 vCPUs (Intel Xeon).", "HSE06+rVV10 single point in our DFT code, started from r²SCAN+rVV10's, with searches for lower electronic states, 2 runs (1 to 77 atoms): 14 to 27 s each on one H200.", "r²SCAN+rVV10 relaxation of the solid metal in our DFT code (1 atoms): 18 s on 8 vCPUs (AMD EPYC)."]}